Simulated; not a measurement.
{"formula": "BaTiGe3O9", "space_group": "P-6c2", "property": "phonon spectrum", "method": {"name": "harmonic phonons by finite displacements in r²SCAN", "program": "Our DFT code for the forces and phonopy 4.13 for the interpolation, with our own scripts for the force constants and sums", "known_error": "In our tests of r²SCAN, 11 of 136 crystals with a measured structure had an imaginary mode, and in 7 crystals whose lowest mode was at 20i to 73i cm⁻¹, VASP's lay within 9 cm⁻¹ of it."}, "notes": ["The force constants are from frozen waves at 4 distinct wavevectors, on a superlattice that is at least 13 Å across.", "The LO–TO splitting is from Born charges and ε∞ found by perturbation theory in our DFT code with r²SCAN.", "The zone's boundary is listed only where a wave doubles the cell.", "The dispersion's lines are in the reciprocal axes of the conventional cell, and run from Γ up to the wave that doubles the primitive cell. A point with * is interpolated, which is least sure for the lowest branches, and can make a real mode imaginary. At ζ = 0 the longitudinal modes have their shift for that direction. A mode with * that lies below the lowest calculated one may be the interpolation's own error.", "A negative frequency is an imaginary one.", "The remaining notes are on the crystal's structure and ground state.", "In a wide-gap oxide of Ti, V, Nb, Ta, Mo or W, the gap in r²SCAN is typically 0 to 15% below the measured edge of absorption, by our tests."], "caution": "Some of these results are doubtful; see the notes after them.", "structure": {"cell": {"a": 6.825, "c": 10.201}, "sites": [["Ba", "2a", 0, 0, 0], ["Ti", "2c", "1/3", "2/3", 0], ["Ge", "6k", 0.4448, 0.0329, 0.25], ["O", "6k", 0.3929, 0.2634, 0.25], ["O", "12l", 0.1088, 0.4199, 0.1078]], "relaxed_in": "r²SCAN", "starting_structure": "a calculated one from the Materials Project"}, "values": {"has_imaginary_modes": true, "most_imaginary_frequency_cm-1": -29, "most_imaginary_at": "M", "highest_frequency_cm-1": 934, "optical_frequencies_at_gamma_cm-1": [57, 60, 64, 64, 91, 91, 94, 94, 111, 111, 119, 119, 138, 146, 146, 146, 148, 165, 169, 169, 182, 182, 185, 185, 203, 203, 215, 237, 239, 239, 239, 249, 267, 267, 276, 276, 276, 339, 339, 340, 350, 350, 351, 379, 379, 379, 403, 403, 415, 419, 419, 441, 441, 454, 455, 486, 499, 503, 504, 535, 535, 541, 541, 725, 754, 754, 757, 757, 777, 777, 788, 788, 814, 818, 864, 890, 890, 897, 897, 910, 934], "frequencies_at_zone_boundary_cm-1": {"M": [-29, 34, 46, 60, 66, 71, 76, 82, 85, 86, 90, 113, 119, 123, 128, 132, 141, 142, 143, 144, 158, 163, 163, 172, 182, 189, 191, 196, 218, 218, 222, 224, 233, 239, 251, 271, 280, 284, 301, 314, 318, 333, 345, 347, 352, 357, 360, 381, 402, 404, 411, 413, 427, 441, 447, 451, 458, 463, 467, 491, 507, 508, 530, 538, 544, 584, 725, 734, 756, 756, 757, 775, 788, 791, 812, 813, 853, 861, 897, 898, 899, 906, 915, 921], "L": [37, 37, 57, 57, 73, 73, 87, 87, 98, 98, 108, 108, 112, 112, 121, 121, 138, 138, 149, 149, 156, 156, 164, 164, 176, 176, 192, 192, 220, 220, 236, 236, 252, 252, 258, 258, 285, 285, 293, 293, 323, 323, 342, 342, 360, 360, 383, 383, 396, 396, 404, 404, 434, 434, 446, 446, 470, 470, 477, 477, 508, 508, 534, 534, 565, 565, 730, 730, 755, 755, 771, 771, 784, 784, 813, 813, 860, 860, 898, 898, 909, 909, 911, 911], "A": [51, 51, 51, 51, 59, 59, 87, 87, 87, 87, 110, 110, 119, 119, 119, 119, 148, 148, 158, 158, 158, 158, 173, 173, 183, 183, 183, 183, 221, 221, 221, 221, 239, 239, 272, 272, 272, 272, 325, 325, 335, 335, 345, 345, 345, 345, 387, 387, 387, 387, 409, 409, 434, 434, 434, 434, 456, 456, 494, 494, 505, 505, 538, 538, 538, 538, 755, 755, 755, 755, 783, 783, 783, 783, 816, 816, 873, 873, 893, 893, 893, 893, 925, 925]}, "dispersion_cm-1": {"(ζ, 0, 0)": {"ζ = 0": [0, 0, 0, 57, 59, 64, 64, 91, 91, 94, 102, 111, 117, 119, 119, 138, 146, 146, 146, 148, 165, 169, 169, 182, 182, 185, 186, 203, 207, 215, 237, 239, 239, 240, 249, 267, 276, 276, 276, 291, 339, 340, 350, 350, 351, 354, 379, 379, 384, 403, 403, 415, 419, 441, 441, 454, 455, 456, 486, 499, 503, 504, 535, 536, 541, 587, 725, 754, 757, 757, 775, 777, 788, 788, 814, 818, 842, 864, 890, 896, 897, 910, 910, 934], "ζ = 1/4*": [29, 42, 45, 57, 58, 63, 76, 87, 90, 91, 101, 104, 112, 117, 124, 133, 133, 140, 143, 155, 156, 163, 167, 175, 185, 187, 197, 203, 206, 221, 224, 229, 234, 239, 250, 268, 275, 291, 300, 301, 312, 336, 348, 351, 356, 356, 366, 380, 396, 403, 408, 409, 431, 443, 444, 454, 455, 456, 476, 496, 504, 504, 536, 538, 540, 585, 725, 748, 757, 757, 760, 775, 788, 789, 814, 815, 847, 862, 894, 897, 904, 905, 913, 927], "ζ = 1/2": [-29, 34, 46, 60, 66, 71, 76, 82, 85, 86, 90, 113, 119, 123, 128, 132, 141, 142, 143, 144, 158, 163, 163, 172, 182, 189, 191, 196, 218, 218, 222, 224, 233, 239, 251, 271, 280, 284, 301, 314, 318, 333, 345, 347, 352, 357, 360, 381, 402, 404, 411, 413, 427, 441, 447, 451, 458, 463, 467, 491, 507, 508, 530, 538, 544, 584, 725, 734, 756, 756, 757, 775, 788, 791, 812, 813, 853, 861, 897, 898, 899, 906, 915, 921]}, "(ζ, ζ, 0)": {"ζ = 0": [0, 0, 0, 57, 59, 64, 64, 91, 91, 94, 102, 111, 117, 119, 119, 138, 146, 146, 146, 148, 165, 169, 169, 182, 182, 185, 186, 203, 207, 215, 237, 239, 239, 240, 249, 267, 276, 276, 276, 291, 339, 340, 350, 350, 351, 354, 379, 379, 384, 403, 403, 415, 419, 441, 441, 454, 455, 456, 486, 499, 503, 504, 535, 536, 541, 587, 725, 754, 757, 757, 775, 777, 788, 788, 814, 818, 842, 864, 890, 896, 897, 910, 910, 934], "ζ = 1/3*": [-30, 27, 64, 67, 67, 72, 75, 76, 81, 89, 92, 106, 116, 119, 130, 132, 138, 141, 144, 146, 160, 163, 170, 170, 171, 190, 191, 205, 209, 210, 224, 233, 240, 242, 245, 276, 279, 283, 304, 315, 322, 332, 333, 347, 352, 353, 367, 381, 402, 406, 408, 409, 424, 450, 451, 454, 462, 465, 466, 483, 506, 516, 522, 537, 545, 583, 725, 732, 752, 756, 757, 778, 788, 791, 811, 813, 854, 864, 888, 894, 907, 908, 915, 920], "ζ = 1/2": [-29, 34, 46, 60, 66, 71, 76, 82, 85, 86, 90, 113, 119, 123, 128, 132, 141, 142, 143, 144, 158, 163, 163, 172, 182, 189, 191, 196, 218, 218, 222, 224, 233, 239, 251, 271, 280, 284, 301, 314, 318, 333, 345, 347, 352, 357, 360, 381, 402, 404, 411, 413, 427, 441, 447, 451, 458, 463, 467, 491, 507, 508, 530, 538, 544, 584, 725, 734, 756, 756, 757, 775, 788, 791, 812, 813, 853, 861, 897, 898, 899, 906, 915, 921]}, "(0, 0, ζ)": {"ζ = 0": [0, 0, 0, 59, 64, 64, 64, 91, 91, 94, 94, 111, 111, 119, 119, 138, 146, 146, 146, 148, 165, 169, 169, 182, 182, 185, 185, 203, 203, 215, 239, 239, 239, 249, 267, 267, 276, 276, 276, 317, 339, 339, 340, 350, 350, 379, 379, 379, 383, 403, 403, 415, 419, 419, 441, 441, 454, 465, 486, 499, 503, 504, 535, 535, 541, 541, 754, 754, 757, 757, 777, 777, 788, 788, 814, 818, 864, 890, 890, 890, 897, 897, 910, 934], "ζ = 1/4*": [26, 26, 49, 60, 62, 62, 72, 87, 87, 99, 99, 105, 105, 122, 122, 137, 142, 148, 152, 152, 165, 165, 165, 181, 181, 185, 185, 199, 208, 208, 233, 233, 233, 246, 268, 268, 275, 275, 299, 320, 337, 340, 340, 349, 349, 359, 381, 381, 396, 396, 398, 414, 425, 425, 439, 439, 454, 461, 490, 497, 504, 505, 536, 536, 540, 540, 754, 754, 756, 756, 779, 779, 787, 787, 815, 817, 866, 883, 891, 891, 896, 896, 916, 932], "ζ = 1/2": [51, 51, 51, 51, 59, 59, 87, 87, 87, 87, 110, 110, 119, 119, 119, 119, 148, 148, 158, 158, 158, 158, 173, 173, 183, 183, 183, 183, 221, 221, 221, 221, 239, 239, 272, 272, 272, 272, 325, 325, 335, 335, 345, 345, 345, 345, 387, 387, 387, 387, 409, 409, 434, 434, 434, 434, 456, 456, 494, 494, 505, 505, 538, 538, 538, 538, 755, 755, 755, 755, 783, 783, 783, 783, 816, 816, 873, 873, 893, 893, 893, 893, 925, 925]}}, "density_of_states": {"bin_width_cm-1": 50, "percent_of_modes": [2, 10, 11, 10, 7, 7, 6, 6, 7, 6, 6, 2, 0, 0, 2, 7, 2, 5, 5], "percent_imaginary": 0.3}, "mean_frequency_cm-1": null, "zero_point_energy_meV_per_atom": null, "vibrational_entropy_J_per_K_mol_atoms": null, "isochoric_heat_capacity_J_per_K_mol_atoms": null}, "ground_state": {"method": "r²SCAN", "program": "our DFT code", "energy_above_hull_meV_per_atom": 19, "magnetic_order": "none"}, "notes_on_the_results": {"notes": ["There are imaginary modes at 1 of the 4 wavevectors that were calculated. The lowest calculated mode is 29i cm⁻¹ at M. It has 54% of its kinetic energy on Ba and 37% on O, and moves the atoms mostly along c. So the crystal would distort at 0 K, unless zero-point motion prevents it. Heat can make such a structure stable, which harmonic phonons can't show.", "The optical frequencies at Γ are without the shift of the longitudinal modes, which takes none above the highest.", "The sums over the modes don't count as values, since they need every mode to be real. With every imaginary mode, which is 0.3% of all, taken as a real one of the same size, the sums over the zone give a mean frequency of 387 cm⁻¹, a zero-point energy of 72.1 meV per atom, and at 298 K an entropy of 20.9 and a heat capacity of 18.3 J/(K·mol of atoms). The lowest gap in the spectrum runs from 587 to 725 cm⁻¹."]}, "run_times": {"this_property": ["Our DFT code, r²SCAN single point (28 atoms, 48 k-points): 37 s on 4 vCPUs (AMD EPYC).", "Our DFT code, r²SCAN single point, 71 runs: from 10 s (28 atoms, 48 k-points) to 41 s (56 atoms, 24 k-points) on 16 vCPUs (AMD EPYC), summing to 31 min.", "Our DFT code, r²SCAN DFPT permittivity and Born charges with their ground state (28 atoms, 48 k-points, further k-points of its own for the field's response): 21 s on 16 vCPUs (AMD EPYC).", "phonopy, phonon spectrum and thermal properties from given force constants (28 atoms): 5 s on 4 vCPUs (AMD EPYC).", "phonopy, phonon density of states from given force constants (28 atoms): 3 s on 4 vCPUs (AMD EPYC).", "phonopy, phonon dispersion from given force constants (28 atoms): 2 s on 4 vCPUs (AMD EPYC).", "Together these used 8.4 vCPU-hours."]}}